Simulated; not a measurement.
{"formula": "Y2Ga3Ge", "space_group": "Pmm2", "property": "orbital make-up of the electronic states", "method": {"name": "r²SCAN, with Löwdin's projections of the states", "program": "our DFT code", "known_error": "In our tests on 61 crystals, our DFT code and VASP agreed within 0.05 eV on a centre and 1 point on a share nine times in ten, but another choice of orbitals often changes a share by 10 to 60% of itself, and typically moves a centre by 0.1 eV, or by 0.3 for an early metal's d and 0.7 for a metal's p."}, "notes": ["Our DFT code projects the states on free atoms' orbitals, made orthogonal by Löwdin's method, and our own script averages over energy, so counts and shares are approximate.", "A shell's centre is the mean energy of the middle 80% of its filled states, over all its element's atoms, and its marks are the means around their 10% and 90% points. Its count includes its share of the bonds, so a formally empty shell has one too.", "Energies are from the Fermi level, and states are counted down to −17 eV. A shell may have gaps between its marks, so its centre is a mean and needn't be a level. Weight in a distant band can pull a mark far out, and the centre too.", "Densities of states are of both spins, and are converged to about 5%, except beside narrow peaks and in dips. Those at the Fermi level are averaged over about 0.1 eV, so beside a steep edge they take in its tail.", "The rest of the states lies in shells that aren't named, such as most elements' outer s, or in no orbital, as between the atoms. Most metals' empty p shells aren't projected on, so their neighbours' counts and shares take in part of that weight.", "The d shell of Y is wide enough to take in part of the neighbours' states, so its weight in the filled states and at the Fermi level can be too high."], "values": {"filled_shells": {"Y 4d": {"electrons_per_atom": 2.1, "centre_eV": -2.28, "lower_mark_eV": -7.6, "upper_mark_eV": -0.4}, "Ga 4s": {"electrons_per_atom": 0.9, "centre_eV": -7.73, "lower_mark_eV": -10.6, "upper_mark_eV": -3.9}, "Ga 4p": {"electrons_per_atom": 2.3, "centre_eV": -3.41, "lower_mark_eV": -8.4, "upper_mark_eV": -1.0}, "Ge 4s": {"electrons_per_atom": 1.2, "centre_eV": -9.74, "lower_mark_eV": -11.2, "upper_mark_eV": -5.1}, "Ge 4p": {"electrons_per_atom": 3.0, "centre_eV": -3.65, "lower_mark_eV": -7.5, "upper_mark_eV": -1.5}}, "states_at_the_fermi_level_per_eV_per_atom": 0.29, "mean_states_per_eV_per_atom_in_ranges_from_the_fermi_level": {"−1.5 to 0 eV": 0.38, "−0.3 to 0 eV": 0.3, "0 to 0.3 eV": 0.29, "0 to 1.5 eV": 0.35}, "shares_at_the_fermi_level_percent": {"Y 4d": 67, "Ga 4p": 22, "Ge 4p": 6, "Ga 4s": 2, "Ge 4s": 1, "the rest": 3}, "states_at_the_fermi_level_per_eV_per_atom_of_its_element": {"Y 4d": 0.58, "Ga 4s": 0.012, "Ga 4p": 0.13, "Ge 4s": 0.011, "Ge 4p": 0.099}}, "structure": {"cell": {"a": 4.111, "b": 4.164, "c": 7.204}, "sites": [["Y", "1a", 0, 0, 0], ["Y", "1b", 0, 0.5, 0.4944], ["Ga", "1c", 0.5, 0, 0.3353], ["Ga", "1c", 0.5, 0, 0.6672], ["Ga", "1d", 0.5, 0.5, 0.8262], ["Ge", "1d", 0.5, 0.5, 0.1613]], "relaxed_in": "r²SCAN", "starting_structure": "a calculated one, made by putting other elements into a structure from the Materials Project or the Crystallography Open Database and relaxing it with the learned potential PET-OMat"}, "ground_state": {"method": "r²SCAN", "program": "our DFT code", "energy_above_hull_meV_per_atom": 0, "magnetic_order": "none"}, "notes_on_the_results": {"notes": ["Within 1.5 eV of the Fermi level the density of states, per eV and atom and averaged over about 0.1 eV, is highest (0.63) at +1.30 eV. Within 1.5 eV of the Fermi level it is lowest (0.12) at +0.70 eV."]}, "run_times": {"this_property": ["Our DFT code, r²SCAN single point with density of states (6 atoms, 405 k-points, 2,304-point k-mesh for the density of states): 23 s on 16 vCPUs (AMD EPYC)."]}}